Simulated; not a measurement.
{"formula": "Ca3Cu2In4", "space_group": "C2/m", "property": "Bader charges", "method": {"name": "r²SCAN, with Bader's analysis of the density", "program": "our DFT code", "known_error": "In our tests on over 100 crystals, our DFT code's and VASP's mean charges of an element differed by 0.01 e in the median, and by about 0.3 e at most, in perchlorates, where our DFT code's match a calculation with all the electrons."}, "notes": ["Sites are numbered by element in the order of the structure's list, and are given only where an element's atoms differ by 0.05 e or more.", "A Bader charge is not an oxidation state: in a salt it's usually smaller, and in an alloy it also counts how the atoms share the space.", "Our own script averages the atoms' charges, and gives any maximum of the density on a bond between two like atoms of a non-metal or metalloid to those atoms.", "Electrons between the atoms, as in an electride, count as an atom's unless the density has a maximum there."], "structure": {"cell": {"a": 11.085, "b": 4.681, "c": 9.122, "beta": 113.33}, "sites": [["Ca", "2a", 0, 0, 0], ["Ca", "4i", 0.3204, 0, 0.3608], ["Cu", "4i", 0.4086, 0, 0.7355], ["In", "4i", 0.0254, 0, 0.3553], ["In", "4i", 0.2664, 0, 0.9149]], "relaxed_in": "r²SCAN", "starting_structure": "a calculated one from the Alexandria database"}, "values": {"mean_charges_e": {"Ca": 1.36, "Cu": -0.67, "In": -0.69}, "charges_of_unlike_sites_e": {"In1": -0.76, "In2": -0.62}, "mean_basin_volumes_Å3": {"Ca": 14.9, "Cu": 23.8, "In": 31.2}}, "ground_state": {"method": "r²SCAN", "program": "our DFT code", "energy_above_hull_meV_per_atom": 51, "magnetic_order": "none"}, "run_times": {"this_property": ["Our DFT code, r²SCAN single point with Bader charges (9 atoms, 480 k-points): 12 s on 16 vCPUs (AMD EPYC)."]}}